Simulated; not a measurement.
{"formula": "SrVO3", "space_group": "Pm-3m", "property": "vacancy", "of": {"defect": "O vacancy", "charge": 0}, "method": {"name": "r²SCAN+U (U = 1 eV on V) supercell, relaxed in a fixed cell", "program": "dft"}, "notes": ["The remaining notes are on the crystal's structure and ground state.", "A real form can lie above another if it is made at high pressure or temperature. DFT can also misrank two forms, as r²SCAN puts rutile above anatase, and hcp Co above bcc.", "r²SCAN+U can choose the wrong magnetic order, or give one to a crystal that really has none.", "A U can give moments to a compound with one d electron that really has none, as it does the metal SrVO₃, and VO₂, whose ions really pair."], "caution": "The crystal's structure or ground state is in some doubt; see the notes after the results.", "structure": {"cell": {"a": 3.844}, "sites": [["Sr", "1a", 0, 0, 0], ["V", "1b", 0.5, 0.5, 0.5], ["O", "3c", 0, 0.5, 0.5]], "relaxed_in": "r²SCAN+U (U = 1 eV on V)", "starting_structure": "a measured one from the Crystallography Open Database"}, "values": {"formation_energy_with_its_atom_put_in_its_element_eV": null, "element_as": null, "change_of_net_moment_muB": null}, "ground_state": {"method": "r²SCAN+U", "program": "dft", "energy_above_hull_meV_per_atom": 12, "magnetic_order": "ferromagnetic"}, "notes_on_the_results": {"notes": ["Its energy isn't settled. The crystal itself has a lower form, into which the defect lets it relax. With the atom put back, the supercell of 60 atoms relaxes to 6 meV per atom under the crystal, or 0.35 eV in all. There V has moved furthest, by 0.06 Å, and to within 0.1 Å the space group is C2/c. In a metal, so small a gain may come from the sampling of k-points. In a supercell of 60 atoms that repeats every 9.4 Å, the calculation gave 4.02 eV for the vacancy, against O₂'s fitted energy. The vacancy is set against the supercell relaxed without it, which lies 0.35 eV under the undistorted crystal. The cell's net moment changed by +2.00 μB. A lone vacancy's energy in this crystal may be very different, so nothing here counts as a value. A learned potential (PET-OMat) finds the crystal itself ready to distort, as DFT does, so DFT started from the undistorted crystal. Other minima weren't looked for, and one may be lower.", "The remaining notes are on the crystal's structure and ground state.", "The crystal lies 12 meV per atom above another structure of this formula, one built by analogy with a form of CaVO₃, in space group Cmmm.", "The V ions lie on a symmetry axis and, by a rough count from the net moment, may have their d level partly filled, and no run started from a Jahn–Teller distortion that alternates from ion to ion. So r²SCAN+U could have missed a gap that needs such a distortion, or an order of the orbitals or charges.", "The crystal comes out as a metal with its U, which suits insulators: a U favours moments, and an order of charges or orbitals that would open a gap can be missed."]}, "run_times": {"this_property": ["The learned potential PET-OMat, relaxations of a supercell with a vacancy (59 atoms, 1 defect position): 22 s on 16 vCPUs (Intel Xeon).", "r²SCAN+U relaxation in a fixed cell, 2 runs (3×3×3 k-mesh, spin-polarised): 53 min (60 atoms, 16 steps) and 59 min (59 atoms, 22 steps) on 16 vCPUs (Intel Xeon).", "r²SCAN+U single point, 2 runs (5 atoms, spin-polarised): 19 s (324 k-points) and 89 s (2,592 k-points) on 4 vCPUs (AMD EPYC).", "r²SCAN+U single point, 2 runs (6×6×6 k-mesh, spin-polarised): 8.1 min (60 atoms) and 11 min (59 atoms) on 32 vCPUs (AMD EPYC).", "Together these used 40 vCPU-hours.", "Its runs, timed or not, include those on the perfect crystal, but not any shared ones behind its element's energy."]}}